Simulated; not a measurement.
{"formula": "Ca2Bi10O17", "space_group": "P1", "property": "relaxed structure and formation energy", "method": {"name": "r²SCAN+rVV10", "program": "dft", "known_error": "On layered crystals in our tests, it missed measured formation enthalpies by 0.08 eV per atom and volumes by 1.9% on average. Its competing phases and elements may have used any of our builds. Put on one zero, their energies agreed within 0.13 meV per atom in nine of ten, but about one magnetic run in fifty ended in another state."}, "notes": ["DFT took every step of the relaxation. No distortion of lower symmetry was looked for, except any that an order of spins or orbitals brings, so the crystal may be unstable against one.", "The values with spin–orbit coupling rest on a further run, with no atom moved. All the others leave it out. In our tests on four compounds of Pb, formation energies lay 0.12 eV per atom below measured enthalpies on average without the coupling, and 0.03 below with it.", "The hull is built from a list of measured and predicted phases of these elements, in the same method. Most of those were relaxed by a learned potential and then loosely by DFT, which in a few left the potential's cell as it was.", "Without spin–orbit coupling, which lowers free atoms of Tl, Pb, Bi and Po, the cohesive energy is too high.", "A label such as Ca1 counts that element's sites, in the structure's order.", "The formation energy is relative to fcc Ca, rhombohedral Bi and O₂ molecules.", "Without spin–orbit coupling, a wide gap in r²SCAN+rVV10 of an oxide of Bi is typically within about 10% of the measured edge of absorption.", "With spin–orbit coupling a gap in r²SCAN+rVV10 is usually too narrow, so it needn't be nearer the real one than the gap without."], "caution": "Some of these results are doubtful; see the notes after them.", "values": {"formation_energy_eV_per_atom": -1.586, "energy_above_hull_meV_per_atom": 38, "cohesive_energy_eV_per_atom": 4.29, "band_gap_eV": 2.82, "gap_is_direct": false, "least_direct_gap_eV": 2.85, "density_g_per_cm3": 8.38, "volume_Å3_per_atom": 16.68, "magnetic_order": "none", "formation_energy_with_spin_orbit_eV_per_atom": -1.45, "band_gap_with_spin_orbit_eV": 2.61, "least_direct_gap_with_spin_orbit_eV": 2.64, "dimensions_of_bonding": 2, "is_polar": true, "nearest_neighbours_Å": {"Bi–O": 2.02, "Ca–O": 2.23}, "neighbours": {"Ca1": "7 O (6 at 2.30 to 2.51 and 1 at 2.93 Å)", "Ca2": "8 O (6 at 2.23 to 2.57 and 2 at 3.12 to 3.16 Å)", "Bi1, Bi2 and Bi6": "4 O at 2.04 to 2.37 Å [BiO₄, all to one side, with angles of 70 to 158°]", "Bi3": "5 O at 2.12 to 2.58 Å", "Bi4": "6 O at 2.02 to 2.63 Å", "Bi5": "6 O (5 at 2.19 to 2.39 and 1 at 2.92 Å) [1 more O at 3.43 Å]", "Bi7 and Bi9": "5 O (4 at 2.04 to 2.44 and 1 at 2.77 to 2.79 Å) [more O from 3.31 Å]", "Bi8": "3 O (1 at 2.05, 1 at 2.08 and 1 at 2.09 Å) [BiO₃ trigonal pyramid]", "Bi10": "7 O (4 at 2.16 to 2.45 and 3 at 2.80 to 3.04 Å) [1 more O at 3.17 Å]", "O1": "3 Bi (1 at 2.11, 1 at 2.15 and 1 at 2.35 Å)", "O2": "3 Bi (1 at 2.23, 1 at 2.35 and 1 at 2.58 Å) and 1 Ca at 2.31 Å", "O3 and O11": "4 Bi (3 at 2.14 to 2.48 and 1 at 2.79 to 2.80 Å)", "O4": "3 Bi (1 at 2.12, 1 at 2.16 and 1 at 2.39 Å) and 1 Ca at 2.49 Å", "O5": "2 Bi at 2.02 and 2.19 Å and 1 Ca at 2.23 Å", "O6": "2 Bi at 2.04 and 2.37 Å and 2 Ca at 2.39 and 3.12 Å", "O7 and O9": "3 Bi (2 at 2.10 to 2.29 and 1 at 2.77 to 2.92 Å) and 1 Ca at 2.45 to 2.57 Å", "O8": "3 Bi (1 at 2.14, 1 at 2.26 and 1 at 2.37 Å)", "O10": "3 Bi (1 at 2.09, 1 at 2.16 and 1 at 2.63 Å, the nearest two 129° apart)", "O12": "3 Bi (1 at 2.05, 1 at 2.19 and 1 at 2.51 Å, the nearest two 138° apart)", "O13": "2 Bi at 2.08 and 2.31 Å and 2 Ca at 2.47 and 2.51 Å", "O14": "3 Bi (1 at 2.09, 1 at 2.34 and 1 at 3.03 Å) and 2 Ca at 2.40 and 2.93 Å", "O15": "2 Bi at 2.04 and 2.44 Å and 1 Ca at 2.31 Å", "O16": "2 Bi at 2.04 and 2.45 Å and 2 Ca at 2.30 and 2.32 Å", "O17": "3 Bi (1 at 2.27, 1 at 2.29 and 1 at 2.31 Å)"}, "shortest_distances_of_other_pairs_Å": {"Ca–Bi": 3.44, "Bi–Bi": 3.45, "Ca–Ca": 3.86}, "lowest_mixture_of_other_formulas": [{"formula": "Bi2O3", "space_group": "P2_1/c", "share_of_atoms": 0.517, "formation_energy_eV_per_atom": -1.346, "structure_is_from": "the Materials Project"}, {"formula": "CaBi2O4", "space_group": "C2/c", "share_of_atoms": 0.483, "formation_energy_eV_per_atom": -1.923, "structure_is_from": "the Materials Project"}], "energy_above_that_mixture_meV_per_atom": 38}, "structure": {"cell": {"a": 7.365, "b": 7.161, "c": 9.818, "alpha": 94.36, "beta": 103.15, "gamma": 104.34}, "sites": [["Ca", "1a", 0, 0, 0], ["Ca", "1a", 0.6227, 0.5106, 0.9799], ["Bi", "1a", 0.2355, 0.1349, 0.6963], ["Bi", "1a", 0.2123, 0.6278, 0.6357], ["Bi", "1a", 0.3117, 0.895, 0.3042], ["Bi", "1a", 0.4164, 0.4034, 0.3036], ["Bi", "1a", 0.5182, 1.0058, 1.0177], ["Bi", "1a", 0.6837, 0.1564, 0.6322], ["Bi", "1a", 0.7681, 0.6712, 0.6896], ["Bi", "1a", 0.8203, 0.8345, 0.3311], ["Bi", "1a", 0.9201, 0.3176, 0.2816], ["Bi", "1a", 1.1359, 0.518, 0.9833], ["O", "1a", 0.0316, 0.8154, 0.6373], ["O", "1a", 0.1451, 0.1606, 0.2268], ["O", "1a", 0.1579, 0.5546, 0.2726], ["O", "1a", 0.2424, 0.8179, 0.0822], ["O", "1a", 0.409, 0.4861, 0.1106], ["O", "1a", 0.2692, 0.1425, 0.9085], ["O", "1a", 0.3324, 0.6226, 0.8504], ["O", "1a", 0.3972, 0.9358, 0.6552], ["O", "1a", 0.5492, 0.3247, 0.7452], ["O", "1a", 0.5547, 0.7815, 0.3839], ["O", "1a", 0.5287, 0.1204, 0.2334], ["O", "1a", 0.7673, 0.5376, 0.3114], ["O", "1a", 0.7396, 0.8422, 0.1142], ["O", "1a", 0.7878, 0.2764, 0.0649], ["O", "1a", 0.8258, 0.0154, 0.7759], ["O", "1a", 0.8816, 0.6788, 0.9007], ["O", "1a", 0.9264, 0.4404, 0.6709]], "relaxed_in": "r²SCAN+rVV10", "before_relaxation": {"source": "a calculated one from the Alexandria database", "space_group": "P1", "cell": {"a": 7.81, "b": 7.854, "c": 9.908, "alpha": 90.16, "beta": 101.24, "gamma": 118.04}, "sites": [["Ca", "1a", 0, 0, 0], ["Ca", "1a", 0.4939, 0.4931, 0.9989], ["Bi", "1a", 0.2182, 0.1067, 0.661], ["Bi", "1a", 0.2284, 0.64, 0.6586], ["Bi", "1a", 0.2548, 0.8707, 0.3071], ["Bi", "1a", 0.2681, 0.3759, 0.3093], ["Bi", "1a", 0.5003, 0.9815, 0.9757], ["Bi", "1a", 0.6868, 0.0984, 0.6581], ["Bi", "1a", 0.7289, 0.5925, 0.6487], ["Bi", "1a", 0.7603, 0.8767, 0.3108], ["Bi", "1a", 0.7614, 0.3755, 0.3034], ["Bi", "1a", 0.9856, 0.4932, 0.9598], ["O", "1a", 0.0341, 0.7903, 0.5849], ["O", "1a", 0.0843, 0.0417, 0.289], ["O", "1a", 0.0977, 0.539, 0.3246], ["O", "1a", 0.1756, 0.8227, 0.0909], ["O", "1a", 0.1951, 0.3452, 0.095], ["O", "1a", 0.2727, 0.1614, 0.8781], ["O", "1a", 0.3164, 0.6547, 0.8842], ["O", "1a", 0.4003, 0.9594, 0.7301], ["O", "1a", 0.4974, 0.2558, 0.585], ["O", "1a", 0.5526, 0.7598, 0.6043], ["O", "1a", 0.5854, 0.0427, 0.3016], ["O", "1a", 0.5942, 0.5479, 0.2844], ["O", "1a", 0.6922, 0.8464, 0.0935], ["O", "1a", 0.7062, 0.3499, 0.0882], ["O", "1a", 0.7799, 0.1152, 0.882], ["O", "1a", 0.7887, 0.6428, 0.8723], ["O", "1a", 0.9273, 0.433, 0.7235]]}}, "notes_on_the_results": {"notes": ["The crystal's relaxation moved far from the starting structure.", "Through its 7 O, Ca1 shares edges with 1 Ca and 6 Bi, and corners with 2 Ca and 5 Bi. Through its 8 O, Ca2 shares edges with 1 Ca and 9 Bi, and corners with 2 Ca and 2 Bi. Through its 3 to 7 O, each Bi shares edges with 0 to 4 Ca and 1 to 6 Bi, and corners with 0 to 2 Ca and 1 to 5 Bi.", "The strongest bonds, judged by their lengths, form layers, and the shortest contact between those is Bi–O at 3.09 Å.", "Started from a learned potential's guess instead, DFT ends with 17 of the 29 atoms over 0.15 Å from the places that are given, by up to 0.59 Å for O, in a cell that is strained by up to 4%. That is 13 meV lower for all 29 atoms together.", "Another structure of this formula, one from the Materials Project in space group Cm, lies 54 meV per atom above the crystal.", "No moments survive from a start with parallel spins.", "The band gap is indirect, from the zone-boundary point k = (0.5, −0.5, 0) to the zone-boundary point k = (0.5, 0, −0.5). The least direct gap lies at the zone-boundary point k = (0.5, 0, 0). Here k is in the reciprocal axes of the conventional cell.", "Its band edges weren't searched for again with spin–orbit coupling, so its gap with that may be too wide."]}, "run_times": {"relaxation_and_ground_state": ["The learned potential PET-MAD, first guess at the structure, which DFT may not use (29 atoms): 21 s on 4 vCPUs (Intel Xeon).", "r²SCAN+rVV10 single point, 3 runs (29 atoms, 18 k-points): from 42 s (spin-polarised) to 98 s on 4 vCPUs, summing to 3.4 min.", "r²SCAN+rVV10 relaxation, unconverged (29 atoms, 18 k-points, 31 steps): 2.3 min on 16 vCPUs (AMD EPYC).", "r²SCAN+rVV10 relaxation, 2 runs (29 atoms, 2 steps): 3 s (24 k-points) and 4 s (80 k-points) on one H100 GPU.", "r²SCAN+rVV10 relaxation, 4 runs (29 atoms): from 11 s (24 k-points, 2 steps) to 96 s (18 k-points, 25 steps) on 16 vCPUs, summing to 2.9 min.", "r²SCAN+rVV10 single point with band energies (29 atoms, 24 k-points, bands at 92 k-points): 83 s on 4 vCPUs (AMD EPYC 9R45).", "r²SCAN+rVV10 single point with band energies (29 atoms, 24 k-points, bands at 62 k-points): 30 s on 16 vCPUs (AMD EPYC).", "r²SCAN+rVV10+SOC single point with band energies (29 atoms, 18 k-points, bands at 14 k-points): 45 s on 16 vCPUs (AMD EPYC).", "Together these used 2.1 vCPU-hours and 8 s of an H100."]}}